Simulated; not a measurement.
{"formula": "C32H26CuN8O10", "space_group": "P-1", "property": "relaxed structure and formation energy", "method": {"name": "r²SCAN+rVV10", "program": "dft", "known_error": "On molecular and organic crystals with hydrogen in our tests, none with a Hubbard U, it put 14 formation energies 0.1 eV per atom below their measured enthalpies, and made volumes 5% too small, on average. Its competing phases and elements may have used any of our builds. Put on one zero, their energies agreed within 0.13 meV per atom in nine of ten, but about one magnetic run in fifty ended in another state."}, "notes": ["The hull is built from a list of measured and predicted phases of these elements, in the same method. Most of those were relaxed by a learned potential and then loosely by DFT, which in a few left the potential's cell as it was.", "In our tests the cohesive energies of 22 transition metals missed by 0.4 eV per atom on average, and a compound carries its elements' errors in proportion.", "The formation energy leaves out zero-point energy, which matters with so much hydrogen, and in our tests those of compounds rich in N–H bonds lay 0.06 to 0.19 eV per atom below their measured enthalpies.", "The cohesive energy is relative to free atoms, and not to free molecules.", "An organic compound can lie far above the hull and still keep, since its bonds change only over high barriers.", "The groups are judged by their atoms' distances, and leave out bonds to metals.", "A label such as C1 counts that element's sites, in the structure's order.", "The formation energy is relative to fcc Cu, graphite, O₂ molecules, N₂ molecules and H₂ molecules.", "Our list of phases has no other structure of this formula, so none was compared.", "r²SCAN binds monovalent Cu in oxides too weakly against divalent Cu and the metal, by about 0.1 eV for each Cu atom in our test against measurement. So it makes Cu₂O unstable against CuO and Cu, though the real one is stable.", "Without a U, the gap in r²SCAN+rVV10 of a compound with moments on an open d shell can be several times too narrow.", "r²SCAN+rVV10 can choose the wrong magnetic order, or give one to a crystal that really has none."], "caution": "Some of these results are doubtful; see the notes after them.", "structure": {"cell": {"a": 7.876, "b": 10.017, "c": 11.179, "alpha": 107.95, "beta": 107.53, "gamma": 101.92}, "sites": [["Cu", "1a", 0, 0, 0], ["C", "2i", 0.0258, 0.7416, 0.7874], ["C", "2i", 0.0847, 0.1425, 0.8221], ["C", "2i", 0.1374, 0.6608, 0.4648], ["C", "2i", 0.2192, 0.3068, 0.0304], ["C", "2i", 0.234, 0.3805, 0.9473], ["C", "2i", 0.2926, 0.1848, 0.5598], ["C", "2i", 0.258, 0.8193, 0.5362], ["C", "2i", 0.2936, 0.8664, 0.9593], ["C", "2i", 0.3181, 0.7465, 0.8755], ["C", "2i", 0.3131, 0.0551, 0.5713], ["C", "2i", 0.367, 0.8235, 0.2622], ["C", "2i", 0.421, 0.1714, 0.3049], ["C", "2i", 0.4482, 0.3126, 0.6407], ["C", "2i", 0.3846, 0.692, 0.2721], ["C", "2i", 0.44, 0.891, 0.6318], ["C", "2i", 0.4782, 0.0462, 0.6568], ["O", "2i", -0.0307, 0.6303, 0.3884], ["O", "2i", 0.1786, 0.9172, 0.4998], ["O", "2i", 0.2122, 0.5651, 0.4848], ["O", "2i", 0.2649, 0.087, 0.2184], ["O", "2i", 0.466, 0.3156, 0.3433], ["N", "2i", 0.1106, 0.8619, 0.9035], ["N", "2i", 0.1247, 0.1582, 0.9506], ["N", "2i", 0.1476, 0.6698, 0.7675], ["N", "2i", 0.1484, 0.2743, 0.8163], ["H", "2i", -0.006, 0.9601, 0.2662], ["H", "2i", 0.1114, 0.5658, 0.6921], ["H", "2i", 0.1178, 0.2946, 0.7286], ["H", "2i", 0.1198, 0.2961, 0.282], ["H", "2i", 0.1626, 0.188, 0.4935], ["H", "2i", 0.2715, 0.3484, 0.1403], ["H", "2i", 0.2379, 0.8265, 0.1947], ["H", "2i", 0.2967, 0.4962, 0.9697], ["H", "2i", 0.2647, 0.5907, 0.2121], ["H", "2i", 0.393, 0.9539, 0.0548], ["H", "2i", 0.4399, 0.4172, 0.6348], ["H", "2i", 0.4396, 0.7109, 0.8832], ["H", "2i", 0.3941, 0.6288, 0.579]], "relaxed_in": "r²SCAN+rVV10", "before_relaxation": {"source": "a measured one from the Crystallography Open Database", "space_group": "P-1", "cell": {"a": 8.138, "b": 9.978, "c": 11.323, "alpha": 107.5, "beta": 108.48, "gamma": 99.45}, "sites": [["Cu", "1a", 0, 0, 0], ["C", "2i", 0.0127, 0.7378, 0.7869], ["C", "2i", 0.0593, 0.1408, 0.8159], ["C", "2i", 0.1668, 0.6671, 0.4768], ["C", "2i", 0.2159, 0.2953, 0.0188], ["C", "2i", 0.2272, 0.3676, 0.9354], ["C", "2i", 0.2751, 0.183, 0.5511], ["C", "2i", 0.2749, 0.8249, 0.5415], ["C", "2i", 0.2783, 0.8537, 0.943], ["C", "2i", 0.2946, 0.7338, 0.8561], ["C", "2i", 0.3083, 0.0564, 0.5676], ["C", "2i", 0.3887, 0.8176, 0.2671], ["C", "2i", 0.4126, 0.1609, 0.2945], ["C", "2i", 0.4165, 0.3109, 0.6286], ["C", "2i", 0.4188, 0.69, 0.2825], ["C", "2i", 0.4464, 0.898, 0.6353], ["C", "2i", 0.4708, 0.0515, 0.6546], ["O", "2i", 0.005, 0.6355, 0.4024], ["O", "2i", 0.187, 0.9185, 0.4996], ["O", "2i", 0.2483, 0.5744, 0.5022], ["O", "2i", 0.27, 0.0746, 0.2065], ["O", "2i", 0.445, 0.3026, 0.3292], ["N", "2i", 0.1003, 0.8556, 0.8989], ["N", "2i", 0.1092, 0.1528, 0.9425], ["N", "2i", 0.1246, 0.6619, 0.7571], ["N", "2i", 0.127, 0.2674, 0.8072], ["H", "2i", 0.015, 0.9465, 0.2592], ["H", "2i", 0.095, 0.5806, 0.6869], ["H", "2i", 0.1103, 0.2836, 0.7326], ["H", "2i", 0.1132, 0.2892, 0.2654], ["H", "2i", 0.1627, 0.1822, 0.4906], ["H", "2i", 0.2724, 0.3365, 0.1142], ["H", "2i", 0.2769, 0.8166, 0.2058], ["H", "2i", 0.2913, 0.467, 0.961], ["H", "2i", 0.325, 0.6004, 0.2311], ["H", "2i", 0.3742, 0.9249, 0.0215], ["H", "2i", 0.4013, 0.4008, 0.6211], ["H", "2i", 0.4019, 0.7052, 0.8624], ["H", "2i", 0.4388, 0.6456, 0.6013]]}}, "values": {"formation_energy_eV_per_atom": -0.269, "energy_above_hull_meV_per_atom": 222, "cohesive_energy_eV_per_atom": 5.18, "band_gap_eV": 2.02, "gap_is_direct": false, "least_direct_gap_eV": 2.39, "density_g_per_cm3": 1.64, "volume_Å3_per_atom": 9.81, "magnetic_order": "ferromagnetic", "kind_of_order_is_decided_in_this_method": false, "net_moment_μB_per_formula_unit": 1.0, "covalent_groups_of_non_metals_per_formula_unit": {"C3H4N2": 4, "C10H5O5": 2}, "dimensions_of_bonding": 0, "is_polar": false, "nearest_neighbours_Å": {"N–H": 1.03, "O–H": 1.07, "C–H": 1.08, "C–O": 1.23, "C–N": 1.32, "C–C": 1.37, "Cu–N": 2.0}, "neighbours": {"Cu": "4 N at 2.00 Å and 2 O at 2.44 Å [CuN₄O₂ octahedron, uneven bonds]", "C1 and C2": "1 H at 1.08 Å and 2 N at 1.32 to 1.34 Å (N–C–N 110 to 111°)", "C3 and C12": "2 O at 1.23 to 1.31 Å (121 to 124° apart) and 1 C at 1.48 Å", "C4, C5, C8 and C9": "1 H at 1.08 Å, 1 C at 1.37 Å and 1 N at 1.37 Å (C–C–N 106 to 109°)", "C6, C11, C13 and C14": "1 H at 1.08 Å and 2 C at 1.38 to 1.40 Å (C–C–C 116 to 122°)", "C7 and C10": "1 O at 1.37 Å and 2 C at 1.38 to 1.48 Å", "C15 and C16": "3 C at 1.38 to 1.48 Å", "O1": "1 C at 1.25 Å", "O2": "2 C at 1.37 Å (107° apart)", "O3": "1 C at 1.27 Å and 1 H at 1.37 Å", "O4": "1 C at 1.23 Å and 1 Cu at 2.44 Å (C–O–Cu 153°)", "O5": "1 H at 1.07 Å and 1 C at 1.31 Å", "N1 and N2": "2 C at 1.32 to 1.37 Å (107° apart) and 1 Cu at 2.00 Å", "N3 and N4": "1 H at 1.03 Å and 2 C at 1.34 to 1.37 Å (C–N–C 108°)", "H1, H4, H5, H6, H7, H8, H9, H10, H11 and H12": "1 C at 1.08 Å", "H2": "1 N at 1.03 Å, facing 1 O at 1.77 Å (N–H···O 158°)", "H3": "1 N at 1.03 Å, facing 1 O at 1.74 Å (N–H···O 159°)", "H13": "2 O at 1.07 and 1.37 Å (176° apart)"}, "lowest_mixture_of_other_formulas": [{"formula": "NH4CH2O2N", "space_group": "Ibam", "share_of_atoms": 0.5, "formation_energy_eV_per_atom": -0.731, "structure_is_from": "the Materials Project"}, {"formula": "C", "share_of_atoms": 0.357}, {"formula": "NH4HCO3", "space_group": "Pccn", "share_of_atoms": 0.13, "formation_energy_eV_per_atom": -0.965, "structure_is_from": "the Materials Project"}, {"formula": "Cu", "share_of_atoms": 0.013}], "energy_above_that_mixture_meV_per_atom": 222}, "measured": ["Measured at 110 K: a = 8.138 Å, b = 9.978 Å, c = 11.323 Å, α = 107.50°, β = 108.48° and γ = 99.45° (Koner and Goldberg, Acta Crystallographica C, 2009; COD 2016917). The relaxed volume is 5.2% smaller. In the measured cell, the relaxed fractional coordinates put every atom but H within 0.28 Å of its measured place, and every H within 0.45 Å. A measured place of H is often rough, above all where it was found with X-rays, which hardly see H and put it too near the atom that it is bonded to."], "notes_on_the_results": {"notes": ["DFT reaches this structure both by itself and after a learned potential has taken the relaxation's first steps. No distortion of lower symmetry was looked for, except any that an order of spins or orbitals brings, so the crystal may be unstable against one.", "Its volume ends 5% smaller than in the measured structure from which it began. The calculation leaves out thermal and zero-point expansion.", "The strongest bonds, judged by their lengths, form separate CuC₃₂O₁₀N₈H₂₆ groups, and the shortest contact between those is O–H at 1.74 Å. Between atoms other than H it is O–N at 2.73 Å.", "The magnetic order is undecided, since the lowest states are too close to rank with confidence. The spins lie 7.9 Å or more apart and hardly couple, so they would be paramagnetic at all but the lowest temperatures.", "The band gap runs from the top of the valence bands at Γ in the majority spin to the bottom of the conduction bands at the zone-boundary point k = (−0.5, 0.5, 0.5) in the other. The least direct gap within one spin lies at the zone-boundary point k = (0, 0.5, 0). Here k is in the reciprocal axes of the conventional cell."]}, "run_times": {"relaxation_and_ground_state": ["The learned potential PET-MAD, first guess at the structure, which DFT may not use (77 atoms): 1.7 min on 4 vCPUs (AMD EPYC).", "r²SCAN+rVV10 single point, 16 runs: from 9 s (77 atoms, 12 k-points, spin-polarised, light settings) to 27 s (154 atoms, 6 k-points, spin-polarised, light settings) on 16 vCPUs, summing to 4.1 min.", "r²SCAN+rVV10 relaxation, 6 runs (spin-polarised): from 16 s (77 atoms, 12 k-points, 2 steps) to 2.6 min (154 atoms, 36 k-points, 2 steps) on 16 vCPUs, summing to 8.2 min.", "r²SCAN+rVV10 single point with band energies, 2 runs (77 atoms, 72 k-points, spin-polarised): 2.0 min (bands at 65 k-points) and 3.0 min (bands at 36 k-points) on 16 vCPUs (Intel Xeon).", "Together these used 4.7 vCPU-hours."]}}